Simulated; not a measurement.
{"step": "Rh(hfac)(CO)2* + O* → Rh(CO)2* + CF3C(O)2CHC(CF3)O*", "covered_by": "O*, 12 in the cell, or 7.6 a nm²", "abbreviations": {"hfac": "hexafluoroacetylacetonate, C5HO2F6"}, "face": "Rh(111)", "about": "Part of a network of reactions for the thermal atomic layer deposition of Rh on itself. The slab was cut from the crystal at rev-vdW-DF2's lattice (a = 3.811 Å), and is 6.6 Å thick, with its lowest 50% of atoms held. In rev-vdW-DF2's tests of this slab with Cl, CO and an adatom, a finer k-mesh than the energies' moved an energy of adsorption by up to 0.01 eV (0.6%), a wider cell (where the site was the same) by 0.04 eV (2.1%), and more held layers by 0.06 eV (3.0%), where the percentages are of those energies' mean size. The clean slab has no moment in rev-vdW-DF2, but r²SCAN+rVV10 has a magnetic state that is 3 meV an atom lower, which isn't used.", "method": "Plane-wave PAW DFT in our DFT code. rev-vdW-DF2 made the structures and vibrations, from starts that learned potentials proposed, and r²SCAN+rVV10, optB88-vdW and RPBE are single points on those structures. optB88-vdW is close kin to rev-vdW-DF2, so their agreement shows little. RPBE has no dispersion, so it binds large fragments too weakly, to the slab and to each other. A star marks what is adsorbed. Energies are electronic, with no zero-point energy unless they say so. PET-MAD ran with D3 dispersion. The slab is Rh100, with its lowest 50 atoms held, in a cell of 1.57 nm² by 25 Å, with a dipole correction. Its k-mesh is 2×2 shifted for structures and 3×3 for energies, which are extrapolated from a Gaussian smearing of 0.2 eV. Each energy had a search for lower electronic states. rev-vdW-DF2's also tested for a magnet, and the other methods have spin only where it found one. In a bond or a structure the slab's atoms are marked (s) and the layer's (l), and z is from the slab's highest atom under the layer alone. Atoms count as bonded within 1.22 times the sum of their covalent radii plus 0.1 Å, and hollows of different stacking aren't told apart. Wavenumbers are with the slab held still, so by the reduced mass the stretch of a bond to one of its atoms is too low, by up to about half where that atom is much the lighter. The layer is held still too, so the stretch of a heavy atom's bond to one of its light atoms can be several times too low. The layer's copies are spectators, and whatever the equation names is added to them. Every structure has that same count, which stay whole on the slab but are arranged anew, and its energy is taken against the layer alone, as its own search arranged it, which needn't be the lowest way. What is added can squeeze the spectators into the rest of a small cell, which can cost more than on a wide face at this coverage. Only a metal atom that is added, bare or in a complex, may bond to spectators, and not if one of its ligands is their like. Any other bond to one counts as another species, and so as another step. Whether such a layer would form, or last at a process's temperature, isn't tested here. Each reactant and product is at its lowest found, in a cell of its own with the whole layer. But Rh(hfac)(CO)2* was sought by landing the free molecule, so a lower form may lie behind a barrier. A path may pass through such a form, and the values still count from the given one.", "the_layer_alone_in_rev-vdW-DF2": {"copies_by_their_bonds": {"O to 3 Rh": 12}}, "search": "The learned potential PET-MAD began 64 scans, tried tops in 160 further arrangements of the spectators, and refined the lowest. DFT tried 2 of its lowest paths, and a lower one may exist. Moves between sites, of the spectators too, are taken to be faster than the step.", "known_errors": ["Against 15 barriers of small molecules on Ru, Rh, Ir and NiAl, derived from measurements (three are those of functionals that match molecular beams, one of them RPBE), the mean absolute error was 0.41 eV (46% of the mean size) in rev-vdW-DF2, 0.50 (55%) in r²SCAN+rVV10, 0.35 (39%) in optB88-vdW and 0.16 (18%) in RPBE. On average rev-vdW-DF2 put the 7 from the gas 0.56 eV (77%) too low, the 5 splittings on the surface 0.29 eV (31%) too low and the 3 recombinations 0.28 eV (22%) too high. In rev-vdW-DF2, 29 differences between them of over 0.2 eV (0.87 on average) were 58% off, and 86% had the right sign. So rev-vdW-DF2 missed our pass mark (0.2 eV and 25%, with differences under 50% off and 85% right in sign). RPBE met it. Trends between faces are barely tested. No measured case had a halogen, a precursor or a large ligand, or was on Mo or a silicide.", "In all 26 whole reactions that were checked against tabulated enthalpies (of metal halides, carbonyls and RuO₄), all four methods put the way from the gaseous precursor to the film too far uphill, by a mean 1.6 to 1.9 eV a molecule (47% to 57% of the mean size). Their spread doesn't show this error, and how it's shared among the steps is unknown.", "That check is of clean faces. Among spectators only two values were checked, water's binding among O on Ru and CO's barrier to burning among O on Rh (with 0.44 of a layer, against the measured 0.5), and the mean absolute error was 0.18 eV (20% of the mean size) in rev-vdW-DF2, 0.33 (37%) in r²SCAN+rVV10, 0.18 (21%) in optB88-vdW and 0.27 (30%) in RPBE. These are too few for a pass.", "A lower arrangement may exist. A fragment that is no step's reactant has seldom had such a start.", "Of 161 random states and tops on covered faces, a search twice as long from another seed found one lower by over 0.1 eV for 29 (18%), by 1.12 eV at most, and only a higher one for 25. It found one for 1 of the 2 that had none.", "In 14 random cases with no spin in the narrower cells, VASP's r²SCAN+rVV10 gave the saddles' heights over their two ends within 0.008 eV of this program's on average (1.0% of their mean size), and 0.04 eV at worst."], "outcome": "The top is a saddle that was converged on DFT's forces, with a negative curvature along its mode. DFT relaxations from its two sides gave the structures before and after it. Those could stop at 0.05 eV/Å, so either may be a shelf and no true minimum. It's the highest point of a path of several stages, not all of which DFT followed.", "top_above_the_reactants_eV": {"covered": {"rev-vdW-DF2": 1.86, "r²SCAN+rVV10": 1.45, "optB88-vdW": 2.02, "RPBE": 2.95, "range": "1.50 eV, 72% of their mean size (0.57 eV without RPBE)"}, "clean": {"rev-vdW-DF2": 1.3, "r²SCAN+rVV10": 1.33, "optB88-vdW": 1.33, "RPBE": 1.28}}, "rates": {"about": "By transition-state theory, at kT/h over the highest in free energy of the top and the two sides, with no tunnelling, diffusion or count of equivalent paths. Where two fragments meet, a constant is per site, and is to be multiplied by both coverages. The adsorbate's atoms vibrate harmonically on a rigid slab, with imaginary modes and those under 50 cm⁻¹ raised to that, which understates the entropy of what is loosely bound. They leave out the layer's own vibrations and the entropy of its arrangements. The products apart have no energy here, so no rise to them is counted.", "°C": [200, 300, 400], "forward": {"rev-vdW-DF2_zero_point_change_to_the_top_eV": -0.07, "rev-vdW-DF2_prefactor_over_the_top_at_300_°C_per_s": "6.1e+11", "log10_rate_constant_per_s": {"rev-vdW-DF2": [-7.3, -4.0, -1.6], "r²SCAN+rVV10": [-2.9, -0.3, 1.5], "optB88-vdW": [-8.9, -5.3, -2.8], "RPBE": [-18.9, -13.5, -9.8], "range": [16.0, 13.2, 11.3], "range_without_RPBE": [6.0, 5.0, 4.3]}}}, "in_rev-vdW-DF2": {"apart": {"Rh(hfac)(CO)2*": "Rh to 3 Rh; C to 1 Rh (×2)", "O*": "O to 3 Rh"}, "along_the_path": {"before": {"eV_against_the_top_on_the_structures_mesh": -0.61, "parting_Rh1–O11_Å": 2.01, "forming_C10–O20_Å": 1.35, "bonded": "Rh to 3 Rh; C to 3 Rh; C to 1 Rh (×2); O to 1 Rh (×3)"}, "top": {"eV_against_the_top_on_the_structures_mesh": 0.0, "parting_Rh1–O11_Å": 2.15, "forming_C10–O20_Å": 1.36, "bonded": "Rh to 3 Rh; C to 3 Rh; C to 1 Rh (×2); O to 1 Rh (×3)"}, "after": {"eV_against_the_top_on_the_structures_mesh": -0.25, "parting_Rh1–O11_Å": 2.99, "forming_C10–O20_Å": 1.38, "bonded": "Rh to 3 Rh; C to 3 Rh; C to 1 Rh (×2); O to 1 Rh (×3)"}}, "at_the_top": {"bonds_to_the_slab_Å": {"Rh1–Rh(s)": [2.54, 2.71, 3.11], "C2–Rh(s)": [2.04, 2.05, 2.08], "C4–Rh(s)": [2.05], "O6–Rh(s)": [2.12], "C8–Rh(s)": [2.15], "O11–Rh(s)": [2.01], "O20–Rh(s)": [2.0]}, "own_bonds_Å": {"Rh1–O3": 2.25, "C2–O3": 1.22, "Rh1–C4": 1.92, "C4–O5": 1.17, "O6–C7": 1.27, "C7–C8": 1.44, "C8–C10": 1.55, "Rh1–O11": 2.15, "C10–O11": 1.43, "C10–C12": 1.56, "C12–F13": 1.34, "C12–F14": 1.36, "C12–F15": 1.34, "C7–C16": 1.56, "C16–F17": 1.35, "C16–F18": 1.34, "C16–F19": 1.35, "C10–O20": 1.36}, "bader_charge_e": -1.16, "bader_charges_e": {"Rh1": 0.59, "C2": 0.66, "O3": -1.06, "C4": 0.87, "O5": -1.04, "O6": -1.04, "C7": 0.81, "C8": -0.11, "C10": 1.07, "O11": -0.93, "C12": 1.78, "F13": -0.62, "F14": -0.62, "F15": -0.62, "C16": 1.78, "F17": -0.62, "F18": -0.62, "F19": -0.61, "O20": -0.93}, "work_function_eV": {"the_layer_alone": 6.37, "with_it": 6.39}, "wavenumbers_cm-1": "45i 17 38 54 59 63 65 76 99 111 140 149 168 169 176 189 216 223 242 258 276 312 325 349 385 401 411 417 427 440 459 491 497 498 509 523 549 589 598 680 694 709 755 812 852 950 1003 1052 1065 1086 1101 1134 1148 1185 1200 1338 1429 1548 1837 3036", "to_the_nearest_spectators_Å": ["H9–O(l) 2.45", "O5–O(l) 2.73", "F17–O(l) 2.84"], "structure_Å": "Rh1 0.00 0.00 2.11; C2 0.31 -2.51 1.26; O3 0.29 -2.21 2.44; C4 -1.12 1.55 2.01; O5 -1.56 2.25 2.85; O6 3.30 -0.96 1.96; C7 4.12 -0.07 2.34; C8 4.05 1.34 2.04; H9 4.89 1.91 2.46; C10 2.74 2.09 2.33; O11 1.61 1.40 1.79; C12 2.48 2.19 3.87; F13 1.37 2.88 4.14; F14 2.32 0.94 4.39; F15 3.52 2.77 4.50; C16 5.24 -0.59 3.30; F17 5.84 -1.69 2.78; F18 6.19 0.33 3.53; F19 4.68 -0.94 4.47; O20 2.79 3.37 1.85; Rh(s) 0.30 -1.02 -0.20; Rh(s) -1.06 1.30 -0.03; Rh(s) 1.64 1.27 -0.21; Rh(s) -0.99 -3.36 -0.07; Rh(s) 1.61 -3.32 -0.09; Rh(s) 3.01 -1.01 -0.13; Rh(s) 4.31 1.25 -0.09; Rh(s) 2.98 3.58 -0.13; O(l) 6.84 2.71 1.20; O(l) -3.67 2.74 1.18; O(l) 5.67 -4.01 1.16"}}, "notes": ["Some of the clean face's values are from a cell of another width."], "doubts": ["Some of these results are doubtful; see the notes after them."], "notes_on_the_results": {"doubts": ["The new bond has already formed in the minimum before this top. DFT didn't follow the way there, so the barrier may be too low.", "On the clean face, the new bond has already formed in the minimum before the top. DFT didn't follow the way there, so the barrier may be too low."]}, "run_times": ["a search for a fragment's layers with the learned potential PET-MAD (133 atoms): 1,316 s on 16 vCPUs (AMD EPYC).", "anneals by molecular dynamics, and relaxations with a learned potential, and not DFT (112 atoms): 91 s on one shared H100.", "relaxations with a learned potential, and not DFT (112 atoms): 1 s on one shared H100.", "rev-vdW-DF2 relaxation of a slab in our DFT code, 5 runs (112 atoms): 83 to 181 s each on 16 vCPUs (AMD EPYC, Intel Xeon).", "rev-vdW-DF2 single point on a slab in our DFT code, with a search for lower electronic states, 4 runs (112 to 132 atoms): 50 to 1,837 s each on 16 vCPUs (AMD EPYC, Intel Xeon).", "a search for a fragment's poses with the learned potential PET-MAD (119 atoms): 3,265 s on 16 vCPUs (Intel Xeon).", "a search for a step's saddles with the learned potential PET-MAD, 2 runs (120 to 132 atoms): 7,358 to 8,049 s each on 16 vCPUs (AMD EPYC).", "a search for a fragment's poses among spectators with the learned potential PET-MAD (131 atoms): 2,274 s on 16 vCPUs (Intel Xeon).", "rev-vdW-DF2 search for a saddle and its ends in our DFT code, with the learned potential PET-MAD choosing the steps (132 atoms): 1,828 s on 16 vCPUs (AMD EPYC).", "r²SCAN+rVV10 single point on a slab in our DFT code, with a search for lower electronic states, 2 runs (112 to 132 atoms): 305 to 1,282 s each on 16 vCPUs (AMD EPYC, Intel Xeon).", "optB88-vdW single point on a slab in our DFT code, with a search for lower electronic states, 2 runs (112 to 132 atoms): 109 to 216 s each on 16 vCPUs (AMD EPYC, Intel Xeon).", "RPBE single point on a slab in our DFT code, with a search for lower electronic states, 2 runs (112 to 132 atoms): 99 to 253 s each on 16 vCPUs (AMD EPYC, Intel Xeon).", "rev-vdW-DF2 force constants of an adsorbate by finite differences in our DFT code, 4 runs (132 atoms): 1,080 to 2,673 s each on 16 vCPUs (AMD EPYC, Intel Xeon)."]}